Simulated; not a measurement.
{"what": "The passage of one Sn atom through monolayer InSe with no defect.", "series": ["Metals through monolayer InSe with no defect (the metal changes)", "Sn through openings in monolayer InSe (the opening changes)", "Sn through sheets with no defect (the sheet changes)"], "method": "Plane-wave PAW DFT in our DFT code, with a smooth cutoff about 450 eV, Gaussian smearing of 0.01 eV, a dipole correction and a search for lower electronic states at each minimum and top. Structures, and every value that names no other method, are from r²SCAN+rVV10 on Γ alone, at its own lattice constant. The values of HSE06+rVV10, rev-vdW-DF2, RPBE are single points at those structures, and not their own minima or saddles. HSE06's rVV10 has our DFT code's own fitted damping. RPBE has no dispersion. Each value under energies includes the change that r²SCAN+rVV10 gave on a Γ-centred 3×3 k-mesh. The periodic cell is neutral, with one guest, and the sheet free-standing, with no substrate, metal film or field. Energies are static, with no zero-point or thermal terms, and with collinear spin and no spin–orbit coupling.", "search": "The learned potential PET-MAD-S 1.6 proposed the structures: it dropped the atom on up to ten spots of each face (or of one, where they're alike) and put it at 16 random places in the sheet, all within 2.9 Å of the cell's middle, and relaxed 4 ways through, of which 2 had their minima relaxed in DFT. The minima and tops given here were then relaxed in r²SCAN+rVV10, with every atom free and the cell fixed, the tops by a climbing elastic band. The atom was also dropped on any of the usual sites that those lacked in r²SCAN+rVV10 itself. The path is the lowest over all those hops, which may be joined through copies by symmetry. Hops that looked far lower than the highest weren't climbed. No path was tried on which the atom stays behind in place of one of the sheet's, so a lower route may exist.", "lab_check": "The barriers are unchecked, as we found no measured one for a metal's passage through a known opening. Against related measurements, mostly on supported sheets or bulk crystals, r²SCAN+rVV10 missed two of our marks. Taking a top under the free atom's energy plus 0.3 eV as passable, it gave 4 of 5 reported outcomes (3 of them inferred with DFT's help), but not the only one that was blocked, Au at bilayer silica. For K on graphene it gave a binding 46% (0.46 eV) stronger, and a height just over 7% lower, than those on graphite, against marks of 25% and 7%. It met our marks on 6 bond lengths in graphene's holes (1.2% off on average; 4 are EXAFS fits of N-doped carbon powders) and on adatoms' sites and magnetism (5 of 6 right, but not Co's site).", "known_errors": "The search can miss a lower path or minimum. A second one, with other random starts and twice the effort, moved 5 of 58 random cases' barriers by over 0.1 eV: one down by 0.4 eV (53%), and four up by 8 to 14%. Another learned potential led DFT to a barrier over 0.1 eV lower in 2 of 27 (by 4 to 5%), and to such a deeper minimum in 1 of 28 (by 7% of its binding). Cells about twice as large moved 10 barriers by 0.05 eV on average (1.5% of their mean, but 45% of the smallest), and their binding energies by up to 7%, though the cases that depend most on the k-mesh weren't among them. In 4 cases VASP, on the same structures, differed by up to 0.02 eV in the barrier (at most 8%) and up to 0.13 eV in the binding energy (29% of that one).", "definitions": "A minimum counts if the guest has pulled none of the sheet's atoms from its place, or else only where no other was found. A landing is the lowest such one that an atom dropped from that side relaxed into, which can lie within the sheet, or at which the proposed paths stopped at over 3.2 Å from the middle on that side, if the way from there has the same top. A barrier is the path's top over that landing, so it leaves out the energy to get away again afterwards. The binding energy is the free atom's and the empty sheet's, less that of the deepest minimum that counts, which needn't lie on the path. A height is over the sheet's middle plane, as that lies about the atom. The solid metal is β-Sn. An atom is out of its place if it has lost over half of its bonds or, except at a landing, if the guest has taken its site. Such exchanges weren't searched for, and can lie much deeper.", "empty_sheet": {"cell": "In32Se32", "unstrained_lattice_constant_A": 4.007, "faces_are_alike": true, "widest_straight_channel_radius_to_the_nuclei_A": 2.31, "cell_moment_muB": {"r²SCAN+rVV10": 0.0, "HSE06+rVV10": 0.0, "rev-vdW-DF2": 0.0, "RPBE": 0.0}, "highest_filled_and_lowest_empty_level_from_the_upper_vacuum_eV": {"r²SCAN+rVV10": [-6.32, -4.19], "HSE06+rVV10": [-6.59, -4.11]}}, "free_atom_moment_muB": {"r²SCAN+rVV10": 2.0, "HSE06+rVV10": 2.0, "rev-vdW-DF2": 2.0, "RPBE": 2.0}, "energies": {"barrier_from_above_eV": {"r²SCAN+rVV10": 1.51, "HSE06+rVV10": 1.41, "rev-vdW-DF2": 1.61, "RPBE": 1.8}, "binding_energy_eV": {"r²SCAN+rVV10": 1.23, "HSE06+rVV10": 1.31, "rev-vdW-DF2": 1.51, "RPBE": 0.92}, "top_over_the_free_atom_eV": {"r²SCAN+rVV10": 0.28, "HSE06+rVV10": 0.1, "rev-vdW-DF2": 0.1, "RPBE": 0.88}, "deepest_minimum_over_the_solid_metal_eV": {"r²SCAN+rVV10": 2.16}, "top_over_the_solid_metal_eV": {"r²SCAN+rVV10": 3.67}}, "agreement": {"barrier_from_above": "The 4 functionals span 0.39 eV (26% of r²SCAN+rVV10's value), and agree on the sign.", "binding_energy": "The 4 functionals span 0.59 eV (48% of r²SCAN+rVV10's value), and agree on the sign.", "top_over_the_free_atom": "The 4 functionals span 0.78 eV (279% of r²SCAN+rVV10's value), and agree on the sign."}, "rates": {"about": "log₁₀ of the passages a second of an atom at the upper landing, by Arrhenius's law with an assumed, and not calculated, attempt frequency of 10¹³ per second. It leaves out getting away on the far side, and the atom's leaving by easier ways.", "at_100_C": {"r²SCAN+rVV10": -7.4, "HSE06+rVV10": -6.0, "rev-vdW-DF2": -8.7, "RPBE": -11.3, "spread_in_decades": 5.3}, "at_400_C": {"r²SCAN+rVV10": 1.7, "HSE06+rVV10": 2.4, "rev-vdW-DF2": 0.9, "RPBE": -0.5, "spread_in_decades": 2.9}}, "landing_from_above": {"height_A": 4.39, "nearest_neighbours_A": {"Se": [2.67, 2.76, 2.83]}, "guest_hirshfeld_moment_muB": 0.0, "guest_bader_charge_e": 0.89, "sheet_bonds_opened": ["In–Se from 2.64 to 3.71 Å"], "largest_move_of_a_sheet_atom_A": 1.15, "cell_moment_muB": {"r²SCAN+rVV10": 0.0, "HSE06+rVV10": 0.0, "rev-vdW-DF2": 0.0, "RPBE": 0.0}, "highest_filled_and_lowest_empty_level_from_the_upper_vacuum_eV": {"r²SCAN+rVV10": [-5.03, -3.88], "HSE06+rVV10": [-5.19, -3.78]}}, "top_of_the_path": {"height_A": 0.68, "nearest_neighbours_A": {"Se": [2.55], "In": [2.81, 2.91, 2.98]}, "guest_hirshfeld_moment_muB": 0.0, "guest_bader_charge_e": 0.21, "sheet_bonds_opened": ["In–Se from 2.64 to 4.31 Å", "In–Se from 2.64 to 3.44 Å"], "largest_move_of_a_sheet_atom_A": 1.12, "cell_moment_muB": {"r²SCAN+rVV10": 0.0, "HSE06+rVV10": 0.0, "rev-vdW-DF2": 0.0, "RPBE": 0.0}, "highest_filled_and_lowest_empty_level_from_the_upper_vacuum_eV": {"r²SCAN+rVV10": [-5.24, -4.51], "HSE06+rVV10": [-5.42, -4.38]}, "energy_of_bending_the_sheet_alone_eV": 4.17}, "path": {"about": "From above to below, in r²SCAN+rVV10, without the finer mesh. Energies count from the landing from above, and the images' include the smearing's entropy.", "steps": [{"minimum_eV": 0.0, "height_A": 4.39, "nearest_neighbours_A": {"Se": [2.67, 2.76, 2.83]}}, {"hop": "climbed", "top_eV": 1.16, "images_height_A": [4.39, 4.52, 4.44, 4.39, 3.98, 3.85, 4.05, 3.28, 2.09], "images_eV": [0.0, 0.46, 0.24, 0.65, 0.31, 0.29, 0.52, 1.17, 0.69], "images_cell_moment_muB": [0, 0, 0, 0, 0, 0, 0, 0, 0], "its_dips_relaxed": [{"minimum_eV": 0.0, "height_A": 4.39, "nearest_neighbours_A": {"Se": [2.66, 2.76, 2.83]}}, {"minimum_eV": 0.22, "height_A": 3.8, "nearest_neighbours_A": {"Se": [2.66], "In": [2.85]}}]}, {"minimum_eV": 0.69, "height_A": 2.09, "nearest_neighbours_A": {"Se": [2.46], "In": [2.74, 2.74, 3.0]}}, {"hop": "climbed", "top_eV": 1.55, "images_height_A": [2.09, 1.11, 0.68, 0.38, -0.12, -0.66, -0.94, -1.26, -2.09], "images_eV": [0.69, 1.12, 1.55, 1.37, 1.31, 1.55, 1.37, 0.91, 0.69], "images_cell_moment_muB": [0, 0, 0, 0, 0, 0, 0, 0, 0], "its_dips_relaxed": [{"minimum_eV": 1.31, "height_A": -0.06, "nearest_neighbours_A": {"In": [2.83, 2.83, 3.01, 3.02]}}]}, {"minimum_eV": 0.69, "height_A": -2.09, "nearest_neighbours_A": {"Se": [2.46], "In": [2.74, 2.74, 3.0]}}, {"hop": "climbed", "top_eV": 1.16, "images_height_A": [-2.09, -3.28, -4.01, -3.83, -3.9, -3.99, -4.1, -4.49, -4.39], "images_eV": [0.69, 1.17, 0.53, 0.25, 0.27, 0.33, 0.53, 0.31, 0.0], "images_cell_moment_muB": [0, 0, 0, 0, 0, 0, 0, 0, 0], "its_dips_relaxed": [{"minimum_eV": 0.22, "height_A": -3.8, "nearest_neighbours_A": {"Se": [2.66], "In": [2.85]}}]}, {"minimum_eV": 0.0, "height_A": -4.39, "nearest_neighbours_A": {"Se": [2.67, 2.76, 2.83]}}], "higher_paths_tops_eV": [1.65]}, "structures": {"about": "Cartesian positions in Å, from r²SCAN+rVV10, of the guest and of 24 of the sheet's atoms about its way.", "cell": [[16.03, 0.0, 0.0], [-8.015, 13.882, 0.0], [0.0, 0.0, 19.0]], "empty": ["In 0.00 2.31 1.39", "In 0.00 2.31 -1.39", "Se 2.00 1.16 2.67", "Se 2.00 1.16 -2.67", "Se 0.00 4.63 2.67", "Se 0.00 4.63 -2.67", "In 2.00 -1.16 1.39", "In 2.00 -1.16 -1.39", "In 4.01 2.31 1.39", "In 4.01 2.31 -1.39", "Se -6.01 1.16 2.67", "Se -6.01 1.16 -2.67", "Se -4.01 -2.31 2.67", "Se -4.01 -2.31 -2.67", "In -4.01 2.31 1.39", "In -4.01 2.31 -1.39", "Se -2.00 1.16 2.67", "Se -2.00 1.16 -2.67", "In 0.00 -4.63 1.39", "In 0.00 -4.63 -1.39", "In -2.00 -1.16 1.39", "In -2.00 -1.16 -1.39", "Se 0.00 -2.31 2.67", "Se 0.00 -2.31 -2.67"], "landing_from_above": ["Sn -0.08 0.92 4.38", "In -0.03 2.48 1.15", "In -0.02 2.36 -1.60", "Se 1.99 1.32 2.50", "Se 2.01 1.03 -2.57", "Se -0.05 4.64 2.65", "Se -0.01 4.69 -2.80", "In 1.90 -1.22 1.59", "In 1.87 -1.29 -1.24", "In 4.17 2.44 1.36", "In 4.01 2.28 -1.41", "Se -5.96 1.16 2.71", "Se -5.99 1.14 -2.63", "Se -3.93 -2.40 2.69", "Se -3.96 -2.34 -2.61", "In -4.04 2.43 1.42", "In -3.99 2.31 -1.37", "Se -1.93 1.05 2.33", "Se -2.04 1.08 -2.64", "In -0.22 -4.49 1.26", "In -0.01 -4.85 -1.50", "In -1.60 -1.94 1.46", "In -1.94 -1.22 -1.25", "Se 0.14 -1.61 3.56", "Se 0.00 -2.41 -2.66"], "top_of_the_path": ["Sn -1.69 0.91 0.71", "In 0.49 2.68 0.76", "In 0.30 2.55 -2.00", "Se 1.91 1.26 2.47", "Se 2.24 1.10 -3.00", "Se -0.01 4.53 2.52", "Se 0.06 4.95 -3.04", "In 1.92 -1.13 1.33", "In 2.03 -1.07 -1.46", "In 4.01 2.30 1.27", "In 4.08 2.32 -1.53", "Se -6.24 1.12 2.76", "Se -5.87 1.19 -2.40", "Se -4.27 -2.59 3.02", "Se -4.02 -2.25 -2.57", "In -4.13 2.23 1.80", "In -3.77 2.30 -1.24", "Se -2.52 0.65 3.10", "Se -1.89 1.33 -2.87", "In 0.07 -4.64 1.51", "In 0.03 -4.58 -1.28", "In -2.21 -2.25 1.29", "In -1.99 -1.06 -1.42", "Se 0.08 -2.32 2.77", "Se -0.01 -2.28 -2.62"]}, "run_times": ["relaxation with r²SCAN+rVV10 in our DFT code (4 atoms): 9 s on 8 vCPUs (AMD EPYC).", "starting structures, relaxed by the learned potential PET-MAD-S 1.6 (64 atoms): 29 s on 4 vCPUs (AMD EPYC).", "r²SCAN+rVV10 relaxations in our DFT code, with searches for lower electronic states, 24 runs (64 to 65 atoms): 48 to 1,479 s each on 16 vCPUs (AMD EPYC, AMD EPYC 9755, Intel Xeon).", "a search for resting places and paths, by the learned potential PET-MAD-S 1.6 (65 atoms): 945 s on 8 vCPUs (Intel Xeon).", "r²SCAN+rVV10 climbing elastic band in our DFT code, with a search for lower electronic states at its top, 10 runs (65 atoms): 209 to 3,431 s each on 16 vCPUs (AMD EPYC, Intel Xeon).", "single points in our DFT code, with searches for lower electronic states, by r²SCAN+rVV10, rev-vdW-DF2, RPBE, 4 runs (1 to 65 atoms): 136 to 796 s each on 16 vCPUs (AMD EPYC, Intel Xeon).", "HSE06+rVV10 single point in our DFT code, started from r²SCAN+rVV10's, with searches for lower electronic states, 2 runs (65 atoms): 26 to 32 s each on one H100.", "single points in our DFT code, with searches for lower electronic states, by r²SCAN+rVV10 (64 atoms): 99 s on 16 vCPUs (AMD EPYC).", "HSE06+rVV10 single point in our DFT code, started from r²SCAN+rVV10's, with searches for lower electronic states, 2 runs (1 to 64 atoms): 23 to 27 s each on one H200.", "r²SCAN+rVV10 relaxation of the solid metal in our DFT code (2 atoms): 20 s on 8 vCPUs (AMD EPYC)."]}